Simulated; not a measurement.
{"formula": "Ba2Zn4Ga3Al", "space_group": "P-4m2", "property": "orbital make-up of the electronic states", "method": {"name": "r²SCAN, with Löwdin's projections of the states", "program": "our DFT code", "known_error": "In our tests on 61 crystals, our DFT code and VASP agreed within 0.05 eV on a centre and 1 point on a share nine times in ten, but another choice of orbitals often changes a share by 10 to 60% of itself, and typically moves a centre by 0.1 eV, or by 0.3 for an early metal's d and 0.7 for a metal's p."}, "notes": ["Our DFT code projects the states on free atoms' orbitals, made orthogonal by Löwdin's method, and our own script averages over energy, so counts and shares are approximate.", "A shell's centre is the mean energy of the middle 80% of its filled states, over all its element's atoms, and its marks are the means around their 10% and 90% points. Its count includes its share of the bonds, so a formally empty shell has one too.", "In our tests against measurement (in arXiv:1505.05245 and arXiv:2007.11150), r²SCAN put the d states of Zn and Cd 1.6 to 3.2 eV too high.", "Energies are from the Fermi level, and states are counted down to −17 eV. A shell may have gaps between its marks, so its centre is a mean and needn't be a level. Weight in a distant band can pull a mark far out, and the centre too.", "Densities of states are of both spins, and are converged to about 5%, except beside narrow peaks and in dips. Those at the Fermi level are averaged over about 0.1 eV, so beside a steep edge they take in its tail.", "The rest of the states lies in shells that aren't named, such as most elements' outer s, or in no orbital, as between the atoms. Most metals' empty p shells aren't projected on, so their neighbours' counts and shares take in part of that weight.", "The empty d shell of Ba is projected on for the shares, and not for the counts.", "The d shell of Ba is wide enough to take in part of the neighbours' states, so its weight at the Fermi level can be too high.", "These states are calculated without spin–orbit coupling, which would split Ba 5p."], "values": {"filled_shells": {"Ba 5p": {"electrons_per_atom": 6.0, "centre_eV": -13.26, "lower_mark_eV": -13.4, "upper_mark_eV": -12.2}, "Zn 3d": {"electrons_per_atom": 10.0, "centre_eV": -7.29, "lower_mark_eV": -7.6, "upper_mark_eV": -7.0}, "Ga 4s": {"electrons_per_atom": 1.6, "centre_eV": -5.98, "lower_mark_eV": -8.3, "upper_mark_eV": -2.3}, "Ga 4p": {"electrons_per_atom": 3.1, "centre_eV": -2.11, "lower_mark_eV": -6.7, "upper_mark_eV": -0.3}, "Al 3p": {"electrons_per_atom": 2.7, "centre_eV": -2.53, "lower_mark_eV": -7.6, "upper_mark_eV": -0.4}}, "states_at_the_fermi_level_per_eV_per_atom": 0.42, "mean_states_per_eV_per_atom_in_ranges_from_the_fermi_level": {"−1.5 to 0 eV": 0.52, "−0.3 to 0 eV": 0.46, "0 to 0.3 eV": 0.4, "0 to 1.5 eV": 0.28}, "shares_at_the_fermi_level_percent": {"Ga 4p": 42, "Ba 5d": 29, "Al 3p": 11, "Ga 4s": 3, "Zn 3d": 1, "the rest": 14}, "states_at_the_fermi_level_per_eV_per_atom_of_its_element": {"Ba 5d": 0.61, "Zn 3d": 0.014, "Ga 4s": 0.041, "Ga 4p": 0.59, "Al 3p": 0.45}}, "structure": {"cell": {"a": 4.46, "c": 11.062}, "sites": [["Ba", "2g", 0, 0.5, 0.246], ["Zn", "1a", 0, 0, 0], ["Zn", "1b", 0.5, 0.5, 0], ["Zn", "2g", 0, 0.5, 0.6305], ["Ga", "1c", 0.5, 0.5, 0.5], ["Ga", "2g", 0, 0.5, 0.8755], ["Al", "1d", 0, 0, 0.5]], "relaxed_in": "r²SCAN", "starting_structure": "a calculated one from the Alexandria database"}, "ground_state": {"method": "r²SCAN", "program": "our DFT code", "energy_above_hull_meV_per_atom": 39, "magnetic_order": "none"}, "notes_on_the_results": {"notes": ["Within 1.5 eV of the Fermi level the density of states, per eV and atom and averaged over about 0.1 eV, is highest (0.69) at −0.60 eV. It stays above half of that from −1.53 to +0.53 eV, which reaches beyond those 1.5 eV. Within 1.5 eV of the Fermi level it is lowest (0.12) at +1.30 eV."]}, "run_times": {"this_property": ["Our DFT code, r²SCAN single point with density of states, 2 runs (10 atoms, 256 k-points, 1,350-point k-mesh for the density of states): 23 to 30 s each on 16 vCPUs (AMD EPYC).", "Of these, the runs added for the analysis of the shells (methods run: r²SCAN) used 6.1 vCPU-minutes.", "Of these, the runs added for the analysis of the Fermi level (methods run: r²SCAN) used 8.0 vCPU-minutes.", "A calculation may also rest on runs that weren't added for it."]}}